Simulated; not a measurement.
{"title": "Selective deposition: binding and first reactions of Ru(EtCp)₂ [bis(ethylcyclopentadienyl)ruthenium] on β-Si₃N₄(0001) with 6.0 OH and 6.0 NH per nm²", "notation": "A star marks what is bound to the surface. EtCp is ethylcyclopentadienyl.", "series": [{"series": "Selective deposition: Ru(EtCp)₂ [bis(ethylcyclopentadienyl)ruthenium] on each surface", "what_changes": "the surface"}, {"series": "Selective deposition: each precursor on β-Si₃N₄(0001) with 6.0 OH and 6.0 NH per nm²", "what_changes": "the precursor"}], "method": {"slab": "The slab was cut from the bulk crystal, with five atomic planes. Its lowest layers are held at the bulk's places, and their cut bonds are capped with H. Its top was annealed with the learned potential PET-MAD-S 1.6, and r²SCAN+rVV10 then chose among several forms. For this record DFT relaxed all but the 60 held atoms of the slab's 150 (Si₄₅N₆₀H₃₆O₉), in a periodic cell of 13.16 by 13.16 Å at 120° (1.50 nm²) that is 30 Å high.", "dft": "Plane-wave PAW DFT in our DFT code, with a cutoff of 540 eV (around which the plane waves fade out), the Γ point alone, Gaussian smearing of 0.01 eV and a dipole correction. Each gas is one molecule in a box, at the same cutoff. Structures were converged on r²SCAN+rVV10's own forces, to 0.03 eV/Å unless a doubt says otherwise, by our optimiser, in which a learned potential only chooses the next point. Each energy is then a single point with a search for lower electronic states, magnetic ones included. The values in HSE06-D3(BJ), optB88-vdW, rev-vdW-DF2 and ωB97M-V are such single points on r²SCAN+rVV10's structures, and not those methods' own minima or saddles. VASP 6.6.1 repeated r²SCAN+rVV10's single points, with its own PAW datasets and a cutoff of 600 eV.", "search_for_poses": "Poses of the whole molecule were proposed by the learned potential PET-MAD-S 1.6.0 and another learned potential, from 240 starts and by brief heating. DFT relaxed 7 of the lowest. The bound state is the lowest that stayed whole, of those and of the reactions' own starts, and a lower one may exist.", "search_for_reactions": "The sorts of reaction were chosen by rule, from the molecule's groups and the face's sites. Each was searched with the potential PET-MAD (PET-MAD-S 1.6, learned from r²SCAN without spin), with D3(BJ) added, from many docked starts at a few sites of each kind and from the lowest poses, by climbing from half-made bonds and by driving them. A second search with a learned potential proposed further paths. DFT followed the likeliest paths of the likeliest sorts, going by their tops and by how firmly their products are held. A product is its own path's, and a lower one may lie at another site. A saddle has a negative curvature in DFT, and was followed down on both sides. No barrier was searched for between the gas, the bound state and a path's own start. A lower path, or another reaction altogether, may exist.", "warnings": "The optimiser's points go through the program's interface for dynamics, which can warn of a trajectory's energy whenever the search jumps to an unrelated structure. A real change of electronic state at a given structure shows against its single point, and is then listed as a doubt.", "states": "All of these are r²SCAN+rVV10's, unless a key names another method. An atom's number is its place in the cell, and a bonded neighbour is any atom within about 1.3 times the sum of the covalent radii, which at a saddle can be a mere contact. Energies count from the surface before the step, with any arriving gas far away. An imaginary wavenumber is from DFT's curvature along a direction that the optimiser's model gave, so its size is a lower limit. A slab's gap and edges are those of the whole thin slab at its k-points, surface states and underside included, so they aren't the material's own. Where a molecule has no bound empty level, its LUMO is a state of its box. The dipole is the whole cell's, and is positive where its positive end is on top. Lists of vibrations hold the other atoms still, and so can give a smaller imaginary one. Positions are those of the molecule and the atoms that hold it, with the vacuum along +z."}, "known_errors": ["This method's transition states missed our check against measurements: r²SCAN+rVV10 put 18 of 19, mostly of small molecules on silicon and metals, lower against the gas than experiments do, and was off by 0.38 eV on average (76% of their mean size, or 3.7 decades in a rate at 250 °C), and rev-vdW-DF2 by 0.30 eV (59%). A second check judged r²SCAN+rVV10's mean errors by pass marks that we fixed beforehand. Its measurements are mostly of small molecules, and its desorptions mostly of weakly bound ones, near 200 K. The 55 free-energy barriers to desorption from metals were 22% off, mostly too high, which passes, but is no better than guessing one value for all (rev-vdW-DF2 was 30% off, mostly too low, and misses). Without Au and Ag r²SCAN+rVV10's error is 32%, which would miss. The 31 on bare oxides and graphite were 18% off, which passes (rev-vdW-DF2 was 29% off, and misses). The 20 prefactors of desorption were 1.5 decades off, mostly too high, which only just passes, but is no better than guessing one value for all. The 16 free-energy barriers to a first reaction on metals were 26% off, mostly too low, which misses (rev-vdW-DF2 was 26% off, mostly too low, and misses). The 14 free-energy barriers to a layer's decomposition on metals were 51% off, mostly too high, which misses, and is no better than guessing one value for all (rev-vdW-DF2 was 50% off, and misses). The worst was four times too high, in a perfect layer that left its fragments no free site, and 3 more layers gave no value. The 10 chances that a precursor reacts at a collision were 4.2 decades off, too high in 8, which misses, and is no better than guessing one value for all (rev-vdW-DF2 was 4.0 decades off, too high in 8, and misses). About half of those references are our estimates from the dose that saturates a face, whereas the calculation is for its best site. The 12 chances that H₂ or CH₄ reacts at a collision with a metal were 1.6 decades off, too high in 12, which passes (rev-vdW-DF2 was 1.0 decades off, too high in 10, and passes). The 43 full layers' densities were 27% off, which misses. On metals the outcome was right for 42 of 43 molecules that react on heating, and 18 of 27 that leave whole, which misses. Another 5 of its slowest cases hadn't ended. No rate was checked for a precursor of Mo, Ru or Hf, on a native oxide, or for any precursor on a layer.", "In r²SCAN+rVV10, 39 bound states moved by 0.02 eV on average (1% of the binding), and by 0.2 eV at most. The tops of 34 fastest reactions moved by 0.11 eV (11% of the barrier): four were lower by 0.1 to 0.5 eV, and three were higher, the worst by 0.8 and 1.2 eV. Once a slower reaction's top fell by 0.5 eV, which made it the fastest. Both searches share their potentials and their rules for sites, so they can miss the same path.", "Outside the rates, energies are electronic ones, extrapolated to no smearing, with no zero-point, thermal or entropy terms and no spin–orbit coupling. They hold for this slab and coverage, and the slab's size wasn't varied for this case.", "The face is one ideal slab, without steps, defects or impurities other than any that its description names, and it carries one such molecule in each cell.", "These are calculated steps on ideal slabs, and no forecast of whether or where a film grows, even where the methods agree. A rule that we built on such steps called 22 of 50 published cases of selective deposition rightly (44%), where always saying “no selectivity” gets 25.", "The hydroxylated Si₃N₄ slab isn't in its lowest form. The values here count from the slab as it was prepared, unless they say otherwise."], "binding": {"value": {"quantity": "adsorption energy, which is negative where it binds. With its sign turned it's the barrier to desorption, if none lies in the way of adsorption", "eV": {"r²SCAN+rVV10": -0.9, "HSE06-D3(BJ)": -0.95, "optB88-vdW": -1.06, "rev-vdW-DF2": -0.77, "ωB97M-V": -0.98, "r²SCAN+rVV10 in VASP": -0.93}, "agreement": "The slab's 5 methods with dispersion agree on the sign, and span 0.29 eV, or 32% of r²SCAN+rVV10's value."}, "relaxed_poses_above_the_lowest_in_r²SCAN+rVV10_eV": "0.00, 0.01, 0.04, 0.13, 0.15, 0.15, 0.25. These are the relaxations' own energies, before any search for a lower magnetic state.", "shortest_distances_Å": {"its Ru to the face's H": 2.57}, "states": {"the surface alone": {"bonded_neighbours_Å": {"H144": "O141 0.97"}, "bader_charges_e": {"H144": 0.61}, "gap_eV": {"r²SCAN+rVV10": 4.69, "HSE06-D3(BJ)": 5.07}, "band_edges_from_the_vacuum_eV": {"r²SCAN+rVV10": {"highest_filled": -6.61, "lowest_empty": -1.92}, "HSE06-D3(BJ)": {"highest_filled": -7.25, "lowest_empty": -2.17}}, "dipole_e_Å": -1.2}, "the free molecule": {"bonded_neighbours_Å": {"Ru151": "10 C at 2.18 to 2.19", "C156": "H165 1.08, C157 1.43, C153 1.43, Ru151 2.18"}, "bader_charges_e": {"Ru151": 0.66, "C156": -0.12}, "homo_lumo_gap_eV": {"r²SCAN+rVV10": 4.27, "HSE06-D3(BJ)": 5.01}}, "the bound molecule": {"bonded_neighbours_Å": {"H144": "O141 0.98", "Ru151": "10 C at 2.17 to 2.20", "C156": "H165 1.08, C157 1.43, C153 1.43, Ru151 2.20"}, "bader_charges_e": {"H144": 0.6, "Ru151": 0.62, "C156": -0.14, "sum over the atoms from the gas": 0.07}, "gap_eV": {"r²SCAN+rVV10": 3.62, "HSE06-D3(BJ)": 4.07}, "dipole_e_Å": -0.67}}, "vibrations": {"method": "r²SCAN+rVV10, harmonic, with imaginary wavenumbers written as negative", "moving_atoms": "C14H18Ru", "zero_point_energy_less_the_reactants_eV": 0.04, "wavenumbers_per_cm": [3238, 3232, 3226, 3220, 3214, 3212, 3210, 3202, 3111, 3108, 3096, 3090, 3055, 3036, 3023, 3021, 3017, 3004, 1503, 1501, 1493, 1492, 1489, 1483, 1471, 1463, 1417, 1415, 1407, 1394, 1391, 1387, 1385, 1370, 1330, 1325, 1285, 1282, 1246, 1244, 1230, 1217, 1095, 1079, 1074, 1073, 1061, 1057, 1054, 1051, 1037, 1027, 993, 979, 928, 919, 915, 902, 897, 879, 866, 856, 844, 831, 827, 821, 800, 776, 681, 629, 615, 610, 606, 601, 486, 468, 436, 418, 393, 376, 363, 325, 279, 256, 237, 219, 199, 173, 158, 103, 89, 81, 78, 68, 53, 49, 31, 26, 22]}, "positions_Å": "O141 -2.26 8.79 14.26; H144 -2.27 8.43 15.17; Ru151 -1.96 7.77 17.64; C152 -3.59 8.52 18.85; C153 -3.84 8.88 17.49; C154 -4.07 10.27 16.97; C155 -5.52 10.72 17.15; C156 -3.97 7.67 16.74; C157 -3.79 6.56 17.63; C158 -3.56 7.09 18.94; H159 -3.44 9.20 19.67; H160 -3.40 10.97 17.48; H161 -3.79 10.30 15.91; H162 -5.66 11.73 16.75; H163 -5.79 10.74 18.21; H164 -6.20 10.04 16.64; H165 -4.24 7.59 15.70; H166 -3.83 5.52 17.35; H167 -3.38 6.51 19.83; C168 -0.21 7.78 16.31; C169 -0.19 8.97 17.11; C170 -0.17 10.38 16.61; C171 -0.32 11.43 17.70; C172 -0.11 8.54 18.48; C173 -0.08 7.11 18.51; C174 -0.14 6.63 17.16; H175 -0.22 7.77 15.23; H176 0.77 10.54 16.07; H177 -0.96 10.51 15.87; H178 0.53 11.40 18.39; H179 -1.23 11.27 18.28; H180 -0.35 12.43 17.26; H181 -0.08 9.18 19.34; H182 -0.02 6.49 19.39; H183 -0.11 5.61 16.84"}, "reactions": [{"sort": "exchange of its EtCp with the face's O–H", "equation": "O–H* + Ru(EtCp)₂ → O–Ru(EtCp)* + EtCpH", "reacting_bonds": {"where_the_path's_search_began": "at an OH bonded to one Si, with that group's own hydrogen, from a start that also touches an OH bonded to one Si", "bonds_to_form": ["H144–C168", "Ru151–O141"], "bonds_to_break": ["O141–H144"], "pairs_that_the_search_drew_together": ["Ru151–O135"], "bonds_free_to_break_or_stay": ["Ru151–C168", "Ru151–C169", "Ru151–C172", "Ru151–C173", "Ru151–C174"]}, "outcome": "One saddle was found on the path. The product has a lower form, which a learned potential found and DFT relaxed, and the way to it wasn't calculated. DFT relaxed another start at this site to a minimum with the by-product still adsorbed, and that gives the products on the surface. No way to it was joined.", "doubts": ["Some of these results are doubtful; see the notes after them."], "values": [{"quantity": "barrier, from the bound molecule to the highest saddle", "eV": {"r²SCAN+rVV10": 1.76, "HSE06-D3(BJ)": 1.93, "optB88-vdW": 1.57, "rev-vdW-DF2": 1.62, "ωB97M-V": 2.08, "r²SCAN+rVV10 in VASP": 1.75}, "agreement": "The slab's 5 methods with dispersion span 0.51 eV, or 29% of r²SCAN+rVV10's value."}, {"quantity": "energy of the highest saddle, from the reactants apart", "eV": {"r²SCAN+rVV10": 0.86, "HSE06-D3(BJ)": 0.98, "optB88-vdW": 0.52, "rev-vdW-DF2": 0.85, "ωB97M-V": 1.09, "r²SCAN+rVV10 in VASP": 0.82}, "agreement": "The slab's 5 methods with dispersion agree on the sign, and span 0.57 eV, or 66% of r²SCAN+rVV10's value."}, {"quantity": "reaction energy with all the products on the surface, from the reactants apart", "eV": {"r²SCAN+rVV10": 0.39, "HSE06-D3(BJ)": 0.6, "optB88-vdW": 0.1, "rev-vdW-DF2": 0.47, "ωB97M-V": 0.58, "r²SCAN+rVV10 in VASP": 0.36}, "agreement": "The slab's 5 methods with dispersion agree on the sign, and span 0.50 eV, or 128% of r²SCAN+rVV10's value."}, {"quantity": "reaction energy with the by-product in the gas, from the reactants apart", "eV": {"r²SCAN+rVV10": 2.06, "HSE06-D3(BJ)": 2.03, "optB88-vdW": 1.72, "rev-vdW-DF2": 1.97, "ωB97M-V": 2.1, "r²SCAN+rVV10 in VASP": 2.05}, "agreement": "The slab's 5 methods with dispersion agree on the sign, and span 0.38 eV, or 18% of r²SCAN+rVV10's value."}, {"quantity": "the same, with the product in its settled form", "eV": {"r²SCAN+rVV10": 1.89, "HSE06-D3(BJ)": 1.89, "optB88-vdW": 1.64, "rev-vdW-DF2": 1.86, "ωB97M-V": 1.93, "r²SCAN+rVV10 in VASP": 1.89}, "agreement": "The slab's 5 methods with dispersion agree on the sign, and span 0.29 eV, or 15% of r²SCAN+rVV10's value."}, {"quantity": "desorption energy of the by-product, which includes the surface's relaxation afterwards, with no barrier searched for", "eV": {"r²SCAN+rVV10": 1.66, "HSE06-D3(BJ)": 1.43, "optB88-vdW": 1.61, "rev-vdW-DF2": 1.49, "ωB97M-V": 1.52, "r²SCAN+rVV10 in VASP": 1.69}, "agreement": "The slab's 5 methods with dispersion agree on the sign, and span 0.23 eV, or 14% of r²SCAN+rVV10's value."}], "states": [{"state": "the path's start", "is": "a minimum", "energy_eV": -0.9, "lengths_Å": {"H144–C168": 2.44, "Ru151–O141": 3.54, "O141–H144": 0.98, "Ru151–O135": 4.93, "Ru151–C168": 2.19, "Ru151–C169": 2.2, "Ru151–C172": 2.17, "Ru151–C173": 2.17, "Ru151–C174": 2.19}, "bonded_neighbours_Å": {"O135": "H138 0.97, Si87 1.64", "O141": "H144 0.98, Si90 1.63", "H144": "O141 0.98", "Ru151": "10 C at 2.17 to 2.20", "C168": "H175 1.08, C174 1.43, C169 1.44, Ru151 2.19", "C169": "C172 1.43, C168 1.44, C170 1.50, Ru151 2.20", "C172": "H181 1.08, C173 1.43, C169 1.43, Ru151 2.17", "C173": "H182 1.08, C174 1.43, C172 1.43, Ru151 2.17", "C174": "H183 1.08, C173 1.43, C168 1.43, Ru151 2.19"}, "bader_charges_e": {"O135": -1.47, "O141": -1.49, "H144": 0.6, "Ru151": 0.62, "C168": -0.14, "C169": -0.09, "C172": -0.12, "C173": -0.11, "C174": -0.11, "sum over the atoms from the gas": 0.07}, "gap_eV": {"r²SCAN+rVV10": 3.62, "HSE06-D3(BJ)": 4.07}, "dipole_e_Å": -0.67}, {"state": "the saddle", "is": "a saddle", "energy_eV": 0.86, "lengths_Å": {"H144–C168": 1.11, "Ru151–O141": 3.04, "O141–H144": 2.07, "Ru151–O135": 4.61, "Ru151–C168": 2.48, "Ru151–C169": 2.27, "Ru151–C172": 2.2, "Ru151–C173": 2.18, "Ru151–C174": 2.2}, "angles_deg": {"O141–H144–C168": 145, "Ru151–C168–H144": 83, "H144–O141–Ru151": 57, "C168–Ru151–O141": 66, "C169–Ru151–O141": 77, "C172–Ru151–O141": 114, "C173–Ru151–O141": 127, "C174–Ru151–O141": 94}, "imaginary_wavenumber_per_cm": 93, "bonded_neighbours_Å": {"O135": "H138 0.98, Si87 1.64", "O141": "Si90 1.58", "H144": "C168 1.11", "Ru151": "10 C at 2.12 to 2.48", "C168": "H175 1.10, H144 1.11, C174 1.50, C169 1.51, Ru151 2.48", "C169": "C172 1.40, C170 1.49, C168 1.51, Ru151 2.27", "C172": "H181 1.08, C169 1.40, C173 1.44, Ru151 2.20", "C173": "H182 1.08, C174 1.40, C172 1.44, Ru151 2.18", "C174": "H183 1.08, C173 1.40, C168 1.50, Ru151 2.20"}, "bader_charges_e": {"O135": -1.47, "O141": -1.57, "H144": 0.12, "Ru151": 0.78, "C168": -0.04, "C169": -0.1, "C172": -0.1, "C173": -0.09, "C174": -0.12}, "gap_eV": {"r²SCAN+rVV10": 2.2, "HSE06-D3(BJ)": 3.22}, "dipole_e_Å": 0.23}, {"state": "the path's end", "is": "a minimum", "energy_eV": 0.62, "lengths_Å": {"H144–C168": 1.09, "Ru151–O141": 2.35, "O141–H144": 2.3, "Ru151–O135": 4.29, "Ru151–C168": 2.73, "Ru151–C169": 2.33, "Ru151–C172": 2.19, "Ru151–C173": 2.15, "Ru151–C174": 2.23}, "bonded_neighbours_Å": {"O135": "H138 0.98, Si87 1.64", "O141": "Si90 1.60, Ru151 2.35", "H144": "C168 1.09", "Ru151": "9 C at 2.15 to 2.33, O141 2.35", "C168": "H144 1.09, H175 1.10, C174 1.50, C169 1.52", "C169": "C172 1.40, C170 1.49, C168 1.52, Ru151 2.33", "C172": "H181 1.08, C169 1.40, C173 1.44, Ru151 2.19", "C173": "H182 1.08, C174 1.41, C172 1.44, Ru151 2.15", "C174": "H183 1.08, C173 1.41, C168 1.50, Ru151 2.23"}, "bader_charges_e": {"O135": -1.47, "O141": -1.52, "H144": 0.03, "Ru151": 0.86, "C168": 0.07, "C169": -0.08, "C172": -0.1, "C173": -0.1, "C174": -0.12}, "gap_eV": {"r²SCAN+rVV10": 2.6, "HSE06-D3(BJ)": 3.72}, "dipole_e_Å": -0.05}, {"state": "the surface after the step", "is": "a minimum", "lengths_Å": {"Ru151–O141": 1.94, "Ru151–O135": 4.28}, "bonded_neighbours_Å": {"O135": "H138 0.97, Si87 1.64", "O141": "Si90 1.62, Ru151 1.94", "Ru151": "O141 1.94, C156 2.08, C157 2.09, C153 2.10, C158 2.13, C152 2.15"}, "bader_charges_e": {"O135": -1.47, "O141": -1.47, "Ru151": 0.72}, "gap_eV": {"r²SCAN+rVV10": 2.46, "HSE06-D3(BJ)": 3.72}, "band_edges_from_the_vacuum_eV": {"r²SCAN+rVV10": {"highest_filled": -4.97, "lowest_empty": -2.51}, "HSE06-D3(BJ)": {"highest_filled": -5.69, "lowest_empty": -1.97}}, "dipole_e_Å": -0.51}, {"state": "the leaving gas", "is": "a molecule of C₇H₁₀", "lengths_Å": {"H144–C168": 1.1}, "bonded_neighbours_Å": {"H144": "C168 1.10", "C168": "H144 1.10, H175 1.10, C174 1.50, C169 1.50", "C169": "C172 1.35, C170 1.49, C168 1.50", "C172": "H181 1.08, C169 1.35, C173 1.46", "C173": "H182 1.08, C174 1.35, C172 1.46", "C174": "H183 1.08, C173 1.35, C168 1.50"}, "bader_charges_e": {"H144": 0.02, "C168": 0.01, "C169": -0.04, "C172": -0.05, "C173": -0.04, "C174": -0.05}, "homo_lumo_gap_eV": {"r²SCAN+rVV10": 3.97, "HSE06-D3(BJ)": 4.78}}, {"state": "the settled product", "bonded_neighbours_Å": {"O135": "H138 0.98, Si87 1.63", "O141": "Si90 1.60, Ru151 2.05", "Ru151": "O141 2.05, C158 2.09, C153 2.10, C152 2.10, C157 2.12, C156 2.14, N96 2.40"}, "bader_charges_e": {"O135": -1.48, "O141": -1.49, "Ru151": 0.76}, "gap_eV": {"r²SCAN+rVV10": 2.28, "HSE06-D3(BJ)": 3.59}, "dipole_e_Å": -0.82}, {"state": "the products together on the surface", "bonded_neighbours_Å": {"O135": "H138 0.97, Si87 1.64", "O141": "Si90 1.60, Ru151 2.26", "H144": "C168 1.09", "Ru151": "9 C at 2.14 to 2.31, O141 2.26", "C168": "H144 1.09, H175 1.10, C174 1.51, C169 1.52", "C169": "C172 1.41, C170 1.49, C168 1.52, Ru151 2.31", "C172": "H181 1.08, C169 1.41, C173 1.43, Ru151 2.17", "C173": "H182 1.08, C174 1.41, C172 1.43, Ru151 2.14", "C174": "H183 1.08, C173 1.41, C168 1.51, Ru151 2.22"}, "bader_charges_e": {"O135": -1.47, "O141": -1.52, "H144": 0.03, "Ru151": 0.88, "C168": 0.08, "C169": -0.09, "C172": -0.11, "C173": -0.1, "C174": -0.11}, "gap_eV": {"r²SCAN+rVV10": 2.77, "HSE06-D3(BJ)": 3.88}, "dipole_e_Å": -0.04}], "vibrations_at_its_top": {"method": "r²SCAN+rVV10, harmonic, with imaginary wavenumbers written as negative", "moving_atoms": "C14H19ORu", "zero_point_energy_less_the_reactants_eV": -0.0, "wavenumbers_per_cm": [3252, 3241, 3230, 3220, 3213, 3206, 3198, 3117, 3114, 3103, 3081, 3080, 3038, 3032, 3023, 3017, 3004, 2990, 2870, 1511, 1510, 1497, 1496, 1494, 1486, 1467, 1456, 1437, 1412, 1400, 1395, 1392, 1385, 1380, 1378, 1355, 1329, 1286, 1284, 1274, 1247, 1243, 1232, 1169, 1100, 1086, 1082, 1078, 1072, 1059, 1052, 1048, 1032, 1023, 991, 983, 960, 940, 932, 916, 910, 905, 900, 876, 863, 849, 842, 833, 815, 788, 776, 766, 676, 617, 605, 597, 574, 479, 464, 432, 405, 381, 366, 333, 323, 319, 272, 264, 254, 231, 216, 206, 188, 149, 104, 97, 89, 80, 73, 65, 54, 40, 30, 25, -128]}, "positions_Å": {"the saddle": "Si87 8.12 6.02 13.00; Si90 10.51 7.87 13.11; O135 8.62 5.17 14.31; H138 8.46 4.22 14.18; O141 10.94 8.73 14.36; H144 12.57 7.83 15.29; Ru151 10.90 7.86 17.27; C152 9.44 8.65 18.60; C153 9.09 9.10 17.29; C154 8.93 10.51 16.83; C155 7.50 11.02 16.99; C156 8.83 7.92 16.52; C157 9.01 6.76 17.32; C158 9.40 7.21 18.62; H159 9.69 9.29 19.43; H160 9.62 11.16 17.39; H161 9.25 10.57 15.79; H162 7.42 12.05 16.62; H163 7.19 11.00 18.04; H164 6.81 10.40 16.42; H165 8.63 7.91 15.46; H166 8.88 5.75 16.99; H167 9.61 6.59 19.48; C168 13.14 7.75 16.23; C169 12.89 8.95 17.10; C170 13.03 10.35 16.62; C171 12.83 11.42 17.68; C172 12.67 8.51 18.42; C173 12.58 7.07 18.42; C174 12.71 6.61 17.10; H175 14.20 7.69 15.92; H176 14.02 10.45 16.15; H177 12.32 10.50 15.79; H178 13.59 11.34 18.46; H179 11.85 11.33 18.15; H180 12.91 12.40 17.23; H181 12.57 9.14 19.29; H182 12.42 6.46 19.30; H183 12.71 5.58 16.79", "the surface after the step": "Si87 8.12 6.02 13.01; Si90 10.48 7.84 13.03; O135 8.63 5.18 14.32; H138 8.46 4.23 14.22; O141 10.95 8.72 14.31; Ru151 10.45 8.58 16.18; C152 10.03 9.09 18.22; C153 8.87 9.22 17.40; C154 8.06 10.45 17.18; C155 6.91 10.56 18.19; C156 8.59 7.92 16.83; C157 9.61 7.02 17.28; C158 10.50 7.75 18.14; H159 10.52 9.90 18.74; H160 8.71 11.33 17.25; H161 7.65 10.43 16.17; H162 6.33 11.47 18.02; H163 7.29 10.59 19.22; H164 6.24 9.70 18.11; H165 7.79 7.70 16.15; H166 9.71 5.98 16.99; H167 11.40 7.36 18.60"}, "notes_on_the_results": {"doubts": ["Its rate has the by-product leave before the product takes its settled form. If the two go together, the reaction may last more readily than its rate says, by up to 1.6 decades in r²SCAN+rVV10 at 250 °C."]}}], "other_sorts_that_were_searched": [{"sort": "exchange of its EtCp with the face's N–H", "equation": "N–H* + Ru(EtCp)₂ → N–Ru(EtCp)* + EtCpH", "outcome": "The potential ranked it behind those above, so DFT didn't follow it."}], "rates": {"about": "Rates are by transition-state theory, from each named method's energies on r²SCAN+rVV10's structures, with a value for each temperature. The spread is the range of the methods' logarithms. rev-vdW-DF2 and optB88-vdW are close kin, so their agreement shows little. Gases are ideal, with their translation, rigid rotation, symmetry number and spin. Calculated vibrations are r²SCAN+rVV10's harmonic ones, of the whole molecule and of the surface's light atoms that it engages. A small imaginary one counts as real, and any under 50 cm⁻¹ is raised to that. Every site is taken to cover 0.2 nm², to match the calculated one, to ignore its neighbours and to trap each molecule that strikes it while it's empty. Desorption follows from that by detailed balance. “At once” marks a constant over kT/h, about 10¹³ s⁻¹, where this theory fails and no spread is given. A reaction's rate is how fast an unreacted site is converted for good, if that were its only reaction. A product can fall back until its by-product leaves, or until a further step uses it up, which is assumed to take a second. Only the time that a site spends unreacted is counted, so a rate can exceed that step's. The rate includes the wait for a molecule, so it can't exceed the collisions, and methods that all reach that limit may still differ on the barrier. Tunnelling, other conformers and a weakly bound molecule's free gliding are left out, so the spread isn't the whole error. These are single steps on an ideal face, and not rates of growth.", "celsius": [150, 250, 350, 450], "gas_pressure_Pa": 10, "log10_collisions_with_a_site_per_second": [4.2, 4.1, 4.1, 4.1], "the_whole_molecule": {"vibrations": "calculated", "entropy_of_adsorption_J_per_mol_K_at_250_C_and_1_bar": -189, "desorption": {"log10_prefactor_per_second_at_250_C": 17.8, "arrhenius_activation_energy_eV_at_250_C": {"r²SCAN+rVV10": 0.77, "rev-vdW-DF2": 0.65, "optB88-vdW": 0.93, "HSE06-D3(BJ)": 0.83, "ωB97M-V": 0.86}, "log10_rate_constant_per_second": {"r²SCAN+rVV10": [8.5, 10.3, 11.5, 12.3], "rev-vdW-DF2": [10.0, 11.5, 12.5, "at once"], "optB88-vdW": [6.7, 8.8, 10.2, 11.2], "HSE06-D3(BJ)": [7.9, 9.8, 11.1, 12.0], "ωB97M-V": [7.5, 9.5, 10.8, 11.7], "spread": [3.3, 2.7, 2.3, null]}}, "log10_share_of_sites_taken_if_it_did_not_react": {"r²SCAN+rVV10": [-4.4, -6.2, -7.4, -8.3], "rev-vdW-DF2": [-5.8, -7.4, -8.4, -9.1], "optB88-vdW": [-2.5, -4.7, -6.1, -7.2], "HSE06-D3(BJ)": [-3.7, -5.7, -7.0, -7.9], "ωB97M-V": [-3.3, -5.4, -6.7, -7.7], "spread": [3.3, 2.7, 2.3, 1.9]}}, "reactions": [{"equation": "O–H* + Ru(EtCp)₂ → O–Ru(EtCp)* + EtCpH", "vibrations": "calculated", "over_its_transition_state_from_the_bound_molecule": {"log10_prefactor_per_second_at_250_C": 12.7, "arrhenius_activation_energy_eV_at_250_C": {"r²SCAN+rVV10": 1.72, "rev-vdW-DF2": 1.59, "optB88-vdW": 1.54, "HSE06-D3(BJ)": 1.89, "ωB97M-V": 2.04}, "log10_rate_constant_per_second": {"r²SCAN+rVV10": [-7.8, -3.9, -1.2, 0.7], "rev-vdW-DF2": [-6.2, -2.6, -0.2, 1.6], "optB88-vdW": [-5.7, -2.2, 0.2, 1.9], "HSE06-D3(BJ)": [-9.9, -5.6, -2.6, -0.5], "ωB97M-V": [-11.6, -7.0, -3.8, -1.5], "spread": [5.9, 4.8, 4.0, 3.4]}}, "log10_reverse_rate_constant_per_second": {"r²SCAN+rVV10": [8.6, 9.6, 10.3, 10.8], "rev-vdW-DF2": [9.7, 10.5, 11.0, 11.4], "optB88-vdW": [9.3, 10.1, 10.7, 11.1], "HSE06-D3(BJ)": [9.6, 10.4, 11.0, 11.4], "ωB97M-V": [8.1, 9.2, 9.9, 10.5], "spread": [1.6, 1.3, 1.1, 0.9]}, "desorption_of_its_by_product": {"log10_prefactor_per_second_at_250_C": 20.1, "arrhenius_activation_energy_eV_at_250_C": {"r²SCAN+rVV10": 1.53, "rev-vdW-DF2": 1.36, "optB88-vdW": 1.47, "HSE06-D3(BJ)": 1.29, "ωB97M-V": 1.38}, "log10_rate_constant_per_second": {"r²SCAN+rVV10": [1.9, 5.4, 7.7, 9.4], "rev-vdW-DF2": [3.9, 7.0, 9.1, 10.6], "optB88-vdW": [2.5, 5.9, 8.2, 9.8], "HSE06-D3(BJ)": [4.7, 7.6, 9.6, 11.0], "ωB97M-V": [3.6, 6.8, 8.9, 10.4], "spread": [2.8, 2.2, 1.9, 1.6]}}, "log10_chance_that_a_colliding_molecule_reacts_before_it_leaves": {"r²SCAN+rVV10": [-23.1, -18.5, -15.3, -13.0], "rev-vdW-DF2": [-22.0, -17.6, -14.6, -12.5], "optB88-vdW": [-19.1, -15.2, -12.5, -10.7], "HSE06-D3(BJ)": [-22.8, -18.2, -15.1, -13.0], "ωB97M-V": [-23.7, -18.9, -15.7, -13.6], "spread": [4.6, 3.7, 3.2, 2.9]}, "log10_rate_per_site_per_second": {"r²SCAN+rVV10": [-18.9, -14.3, -11.2, -9.0], "rev-vdW-DF2": [-17.9, -13.5, -10.5, -8.4], "optB88-vdW": [-14.9, -11.0, -8.4, -6.6], "HSE06-D3(BJ)": [-18.6, -14.1, -11.0, -8.9], "ωB97M-V": [-19.5, -14.8, -11.6, -9.6], "spread": [4.6, 3.8, 3.2, 3.0]}}]}, "notes_on_the_results": {"doubts": ["The crystal's own narrow channels run straight through the slab, to its held back. Its lowest empty level lies at its back."]}, "run_times": ["relaxations with a learned potential, and not DFT, 2 runs (183 atoms): 1 to 72 s each on one shared H100.", "anneals by molecular dynamics, and relaxations with a learned potential, and not DFT, 3 runs (166 to 183 atoms): 39 to 75 s each on one shared H100.", "search for poses with the learned potential PET-MAD-S 1.6.0 and D3 (183 atoms): 1,933 s on 16 vCPUs (Intel Xeon).", "r²SCAN+rVV10 relaxation in our DFT code, with the learned potential PET-MAD choosing the steps, 15 runs (150 to 183 atoms): 42 to 235 s each on 16 vCPUs (AMD EPYC, Intel Xeon).", "r²SCAN+rVV10 single point in our DFT code, with a search for lower electronic states, 15 runs (150 to 183 atoms): 46 to 393 s each on 16 vCPUs (AMD EPYC, Intel Xeon).", "r²SCAN+rVV10 relaxation of a molecule in our DFT code, with the learned potential PET-MAD choosing the steps, 2 runs (33 atoms): 48 to 336 s each on 16 vCPUs (AMD EPYC).", "r²SCAN+rVV10 single point of a molecule in our DFT code, with a search for lower electronic states (33 atoms): 36 s on 16 vCPUs (AMD EPYC).", "search for the step's paths with the learned potential PET-MAD and D3(BJ), 2 runs (183 atoms): 7,925 to 19,023 s each on 16 vCPUs (AMD EPYC, Intel Xeon).", "first guesses at the step's saddles with the learned potential PET-MAD and D3(BJ), 2 runs (183 atoms): 1,007 to 1,078 s each on 16 vCPUs (AMD EPYC).", "searches for saddles and their ends with a learned potential, and not DFT, 6 runs (183 atoms): 30 to 953 s each on one shared H100.", "checks of the proposed structures with the learned potential PET-MAD and D3(BJ), 2 runs (183 atoms): 282 to 559 s each on 8 vCPUs (AMD EPYC).", "r²SCAN+rVV10 search for saddles and their ends in our DFT code, with the learned potential PET-MAD choosing the steps, 2 runs (183 atoms): 2,937 to 4,151 s each on 16 vCPUs (AMD EPYC).", "r²SCAN+rVV10 relaxation of a molecule in our DFT code, with the learned potential PET-MAD choosing the steps, 2 runs (17 atoms): 38 to 41 s each on 8 vCPUs (AMD EPYC).", "r²SCAN+rVV10 single point of a molecule in our DFT code, with a search for lower electronic states, 2 runs (17 atoms): 63 to 72 s each on 8 vCPUs (AMD EPYC).", "rev-vdW-DF2 single point in our DFT code, with a search for lower electronic states, 3 runs (150 to 183 atoms): 41 to 111 s each on 16 vCPUs (AMD EPYC, Intel Xeon).", "optB88-vdW single point in our DFT code, with a search for lower electronic states, 3 runs (150 to 183 atoms): 40 to 184 s each on 16 vCPUs (AMD EPYC, Intel Xeon).", "HSE06-D3(BJ) single point in our DFT code, with a search for lower electronic states, 2 runs (150 to 166 atoms): 17 to 20 s each on one H200.", "ωB97M-V single point in our DFT code, with a search for lower electronic states, 2 runs (150 to 166 atoms): 26 to 69 s each on one H200.", "rev-vdW-DF2 single point of a molecule in our DFT code, with a search for lower electronic states (33 atoms): 32 s on 16 vCPUs (AMD EPYC).", "optB88-vdW single point of a molecule in our DFT code, with a search for lower electronic states (33 atoms): 22 s on 16 vCPUs (AMD EPYC).", "HSE06-D3(BJ) single point of a molecule in our DFT code, with a search for lower electronic states (33 atoms): 10 s on one H200.", "ωB97M-V single point of a molecule in our DFT code, with a search for lower electronic states (33 atoms): 20 s on one H200.", "rev-vdW-DF2 single point of a molecule in our DFT code, with a search for lower electronic states, 2 runs (17 atoms): 31 to 39 s each on 8 vCPUs (AMD EPYC).", "optB88-vdW single point of a molecule in our DFT code, with a search for lower electronic states, 2 runs (17 atoms): 39 to 40 s each on 8 vCPUs (AMD EPYC).", "HSE06-D3(BJ) single point of a molecule in our DFT code, with a search for lower electronic states, 2 runs (17 atoms): 33 to 53 s each on 8 vCPUs (AMD EPYC).", "ωB97M-V single point of a molecule in our DFT code, with a search for lower electronic states, 2 runs (17 atoms): 117 to 170 s each on 8 vCPUs (AMD EPYC).", "rev-vdW-DF2 single points on 4 structures in our DFT code, with a search for lower electronic states, 2 runs (183 atoms): 273 to 351 s each on 16 vCPUs (AMD EPYC).", "optB88-vdW single points on 4 structures in our DFT code, with a search for lower electronic states, 2 runs (183 atoms): 315 to 356 s each on 16 vCPUs (AMD EPYC, Intel Xeon).", "HSE06-D3(BJ) single points on 4 structures in our DFT code, with a search for lower electronic states, 2 runs (183 atoms): 67 to 68 s each on one H200.", "ωB97M-V single points on 4 structures in our DFT code, with a search for lower electronic states, 2 runs (183 atoms): 182 to 195 s each on one H200.", "r²SCAN+rVV10 force constants by finite differences in our DFT code, 17 runs (33 to 183 atoms): 192 to 1,749 s each on 16 vCPUs (AMD EPYC, Intel Xeon).", "r²SCAN+rVV10 force constants by finite differences in our DFT code (17 atoms): 659 s on 8 vCPUs (AMD EPYC).", "HSE06-D3(BJ) single point in our DFT code, with a search for lower electronic states (183 atoms): 422 s on 16 vCPUs (Intel Xeon).", "ωB97M-V single point in our DFT code, with a search for lower electronic states (183 atoms): 1,979 s on 16 vCPUs (Intel Xeon)."]}